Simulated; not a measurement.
{"formula": "NbReSi", "space_group": "Ima2", "property": "surface energy and work function", "of": {"face": "(0 1 1)", "terminations": ["half a plane of Nb, with 2 Nb at 0.98 Å beneath it as cut", "half a plane of Nb, with Nb at 0.12 Å and 2 Si at 0.50 Å beneath it as cut"]}, "method": {"name": "r²SCAN on a slab", "program": "dft", "known_error": "In our r²SCAN tests, work functions were 0.2 eV too low on average and up to 0.7 (37 faces of 16 crystals), and five elements' mean surface energies within 21% of measurement; compounds' are untested."}, "notes": ["The surface stress is rough: in our test on one face of a metal, it went from 0.8 to 1.9 N/m with the mesh and the thickness.", "The cut leaves half of one plane on each side, and a face that ends in a whole plane can have very different values.", "The cut breaks 19.4 Nb–Re (2.78 to 3.15 Å), 18.3 Nb–Si (2.62 to 2.69 Å), 12.9 Nb–Nb (3.39 to 3.52 Å) and 8.6 Re–Si (2.54 to 2.57 Å) bonds per nm², for the two new faces together.", "The slab's two sides differ, so its energy and stress are their means, and any pair of numbers is in the order of the terminations.", "The slab is bare and stoichiometric. A learned potential (PET-OMat) chose its cut and starting positions, from which r²SCAN relaxed it, with its middle held. A reconstruction may have been missed, and no other thickness was tried.", "The values leave out spin–orbit coupling."], "values": {"mean_surface_energy_J_per_m2": 2.97, "work_function_eV": [4.01, 4.34], "mean_tensile_surface_stress_averaged_over_directions_N_per_m": 3.0, "outer_atoms_move_out_from_slab_middle_A": [{"Nb": -0.6}, {"Nb": -0.23}]}, "structure": {"cell": {"a": 6.95, "b": 11.57, "c": 6.702}, "sites": [["Nb", "4b", 0.25, 0.0029, 0], ["Nb", "4b", 0.25, 0.2123, 0.3804], ["Nb", "4b", 0.25, 0.6962, 0.8841], ["Re", "4a", 0, 0, 0.338], ["Re", "8c", 0.0333, 0.6265, 0.2153], ["Si", "4b", 0.25, 0.0245, 0.5999], ["Si", "8c", 0.0034, 0.6678, 0.5866]], "relaxed_in": "r²SCAN", "starting_structure": "a calculated one from the Materials Project", "slab": {"atoms": 72, "thickness_A": 11.6, "surface_cell": {"a": 7.53, "b": 12.39, "gamma": 95.2}}}, "ground_state": {"method": "r²SCAN", "program": "dft", "energy_above_hull_meV_per_atom": 0, "magnetic_order": "none"}, "notes_on_the_results": {"notes": ["Another cut of this face gives 2.94 J/m², as the mean of its two sides."]}, "run_times": {"this_property": ["The learned potential PET-OMat, first guess at the structure, which DFT may not use (18 atoms): 11 s on 4 vCPUs (Intel Xeon).", "The learned potential PET-OMat, screening and relaxations of candidate slabs, 3 runs (at most 112 atoms): from 74 s (1 face) to 5.3 min (13 faces) on 16 vCPUs, summing to 7.9 min.", "r²SCAN relaxation in a fixed cell (54 atoms, 25 k-points, cell with vacuum, 6 steps): 7 s on one H100 GPU.", "r²SCAN relaxation in a fixed cell, 3 runs (cell with vacuum): from 67 s (36 atoms, 30 k-points, 6 steps) to 3.2 min (72 atoms, 15 k-points, 7 steps) on 16 vCPUs (AMD EPYC), summing to 5.7 min.", "r²SCAN single point (54 atoms, 64 k-points, cell with vacuum): 7 s on one H100 GPU.", "r²SCAN single point, 2 runs (18 atoms): 2.2 min (896 k-points) and 6.5 min (792 k-points) on 4 vCPUs (Intel Xeon).", "r²SCAN single point, 5 runs: from 42 s (36 atoms, 64 k-points, cell with vacuum) to 3.3 min (72 atoms, 40 k-points, cell with vacuum) on 16 vCPUs (AMD EPYC), summing to 9.8 min.", "Together these used 6.8 vCPU-hours and 14 s of an H100.", "These runs were for 4 cuts of its faces together."]}}